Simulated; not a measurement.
{"material": "amorphous Ge₃₈Te₆₂", "nominal_atomic_percent": {"Ge": 38.0, "Te": 62.0}, "how_its_cells_were_made": "A learned potential (a NEP) cooled 6 melts of about 100 atoms (starting temperature 1200 K) at 0.7 to 2.1 K/ps, under 0.3 GPa, and another, PET-MAD, annealed them. VASP, in r²SCAN+rVV10 without spin, then relaxed each glass's atoms and volume at 0 K. The melts were cooled under a load, which was chosen to bring six trial glasses near their measured densities. So fast a quench leaves more disorder than a real glass has, and the composition may really crystallise or unmix.", "cell": "Number 3 of 4. One cell's values scatter about the glass's.", "atoms_in_the_cell": {"Ge": 38, "Te": 62}, "structure": {"method": "A learned potential's quench, last relaxed in r²SCAN+rVV10 by our DFT code.", "cubic_cell_side_angstrom": 14.815, "positions_angstrom": {"Ge": [[0.49, 6.87, 7.2], [5.4, 2.47, 7.76], [10.69, 4.58, 10.07], [8.91, 8.22, 9.96], [10.6, 11.61, 8.14], [2.74, 13.0, 11.85], [11.64, 4.28, 6.53], [12.18, 7.01, 12.48], [14.22, 13.93, 13.52], [14.37, 10.21, 6.61], [6.25, 4.75, 3.84], [13.13, 14.2, 7.34], [5.6, 4.61, 1.21], [12.99, 4.22, 2.92], [12.11, 7.73, 8.44], [5.37, 1.08, 1.76], [9.8, 1.86, 3.67], [11.83, 14.13, 10.9], [0.18, 8.07, 0.96], [2.83, 5.15, 5.15], [3.89, 11.49, 8.57], [5.24, 13.73, 5.31], [3.08, 2.06, 13.79], [2.43, 6.3, 13.67], [7.68, 6.66, 11.42], [9.74, 5.53, 3.34], [8.1, 9.32, 3.17], [1.56, 12.77, 5.39], [13.76, 4.33, 14.16], [4.41, 4.58, 10.77], [5.51, 10.85, 12.69], [9.89, 2.54, 8.51], [4.42, 9.01, 11.25], [14.36, 11.52, 1.69], [8.89, 13.13, 1.6], [12.5, 0.46, 0.11], [11.7, 11.46, 0.01], [3.12, 12.8, 14.29]], "Te": [[9.17, 0.56, 6.36], [6.47, 11.46, 5.67], [4.47, 14.7, 7.6], [10.58, 1.27, 13.42], [1.12, 5.76, 1.7], [5.29, 14.32, 14.49], [3.05, 6.52, 7.32], [2.47, 10.53, 6.41], [0.62, 3.86, 4.86], [8.19, 7.03, 1.82], [3.26, 13.6, 3.62], [10.9, 13.31, 5.94], [8.45, 1.48, 10.53], [9.69, 5.36, 12.48], [0.97, 14.69, 7.08], [11.29, 9.05, 10.73], [13.07, 12.25, 9.16], [11.8, 6.36, 4.71], [14.07, 12.34, 4.27], [12.35, 1.33, 8.98], [3.72, 10.32, 14.69], [14.78, 8.04, 4.97], [14.76, 8.62, 9.0], [5.36, 13.09, 11.24], [12.58, 8.33, 1.9], [4.5, 3.14, 5.18], [1.62, 9.88, 2.21], [9.55, 6.33, 8.23], [9.37, 12.57, 13.72], [5.32, 9.06, 8.71], [12.32, 2.28, 4.79], [7.78, 10.42, 9.12], [3.17, 2.87, 9.23], [11.36, 9.65, 6.48], [6.62, 5.19, 9.5], [14.14, 2.28, 1.1], [5.85, 10.68, 3.06], [13.62, 11.53, 12.85], [11.38, 14.21, 2.24], [3.41, 2.86, 1.66], [14.31, 4.4, 7.51], [5.87, 6.94, 5.33], [12.5, 2.85, 12.16], [13.24, 5.46, 10.2], [2.12, 10.76, 10.62], [3.47, 6.7, 3.1], [2.84, 6.82, 10.91], [9.28, 13.72, 9.99], [5.28, 3.49, 12.95], [10.6, 3.89, 1.51], [0.9, 0.07, 11.55], [8.31, 8.34, 5.59], [0.33, 8.01, 13.2], [8.49, 4.01, 5.1], [1.11, 13.73, 0.84], [11.07, 8.82, 14.45], [7.88, 10.07, 13.58], [6.75, 0.52, 3.93], [1.3, 4.0, 12.8], [6.09, 7.44, 13.26], [10.06, 10.99, 2.86], [7.37, 2.49, 0.85]]}}, "density": {"method": "The volume that VASP's r²SCAN+rVV10 gave after the learned potential's quench.", "known_error": "It was about 4% under the measured density in 32 chalcogenide glasses and films.", "g_per_cm3": 5.45}, "thermal_conductivity": {"method": "Calculated by the harmonic theory of Allen and Feldman, in r²SCAN+rVV10 without spin, by our plane-wave PAW DFT code. That relaxed the cell's atoms again at its volume, to 0.003 eV/Å, and found its force constants by perturbation theory, at 300 eV and Γ. They were interpolated to 4×4×4 wavevectors. The long-ranged forces of the Born charges are left out in this cell, and the levels there are smeared by 0.05 eV. A mode's diffusivity sums its couplings to the others by the heat flux, and we gave that sum's delta function a Gaussian's standard deviation of 0.29 meV, which is four spacings of the lower half of the modes. The modes have Bose–Einstein statistics, and the structure is frozen at every temperature. Anharmonicity, the long free paths of sound waves, any electrons' heat and a film's interfaces are left out.", "known_error": "It usually reads low, and it failed its check on changes. For about 35 chalcogenide glasses and films at room temperature, it gave a median of about 0.75 of the measured value, and 0.6 to 1.15 for eight in ten. Most bulk selenides read about 0.7, as did Ge₂Sb₂Te₅, the best-measured film, while one laboratory's films and two Te-rich glasses mostly read high. It followed the changes among bulk Ge–Ga–Se glasses, but among like tellurides it did worse than assuming none. Other temperatures are unchecked, and many such glasses soften or crystallise below 600 K.", "at_300_k_w_per_m_k": 0.148, "along_x_y_and_z_at_300_k_w_per_m_k": [0.161, 0.14, 0.144], "by_temperature_w_per_m_k": {"100 K": 0.14, "150 K": 0.145, "200 K": 0.147, "250 K": 0.148, "300 K": 0.148, "400 K": 0.149, "500 K": 0.149, "600 K": 0.149}, "notes_on_the_results": {"cautions": ["It had an imaginary mode of 0.4 cm⁻¹ at Γ, and was pushed along that and relaxed again.", "Its response to a field was very uneven, or off by over 10% by the program's estimate, so it was run again without the field."]}}, "notes_on_the_results": {"remarks": ["3 of the 6 melts showed Bragg peaks at first, and ended amorphous only when cooled again, faster.", "2 of the 6 melts ended with crystallites or stacked layers, and are left out."]}, "run_times": ["r²SCAN+rVV10 relaxation, perturbation theory with a field and Allen–Feldman sums in our DFT code (100 atoms): 5,453 s on 16 vCPUs (AMD EPYC).", "r²SCAN+rVV10 relaxation, perturbation theory and Allen–Feldman sums in our DFT code (100 atoms): 2,512 s on 16 vCPUs (AMD EPYC)."]}